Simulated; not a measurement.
{"formula": "PbPu(HF2)2F4", "space_group": "C2/m", "property": "magnetic ground state among collinear orders", "method": {"name": "r²SCAN", "program": "dft", "known_error": "On compounds of Ce, Yb and the actinides in our tests, it told rightly whether a magnet has a net moment or is an antiferromagnet in 29 of 41, and gave moments to 30 of 43 that have no magnetic order."}, "notes": ["The moments are spins alone, and a site's is that within a sphere whose radius is about 0.4 of its atom's shortest bond.", "The values with spin–orbit coupling rest on a further run, with no atom moved and the spins started along c. All the others leave it out. A small change in an actinide's spin doesn't show that the coupling matters little.", "A partly filled 5f shell has several states in r²SCAN, and a calculation can end in one that is up to 0.1 eV per atom above the lowest, with another gap and another ranking of the magnetic orders.", "The moments on plutonium are the spins alone, without the orbital moment, which opposes the spin and is usually as large or larger. The real moments on plutonium, and their order, may be quite different, or they may vanish.", "r²SCAN puts the filled 5f levels of plutonium too high and the empty ones too low, so the real gap may be much wider than r²SCAN's, as it was by 1.5 to 2 eV in our tests of three dioxides.", "With spin–orbit coupling a gap in r²SCAN is usually too narrow, so it needn't be nearer the real one than the gap without."], "caution": "Some of these results are doubtful; see the notes after them.", "values": {"magnetic_order": "ferromagnetic", "kind_of_order_is_decided_in_this_method": false, "net_moment_μB_per_formula_unit": 4.0, "magnetisation_T": 0.27, "site_moments_μB": {"Pu": 3.5}, "with_spin_orbit": {"sizes_of_spin_moments_μB": {"Pu": 3.35}, "net_spin_moment_μB_per_formula_unit": 3.86}, "without_it_on_the_same_k_points": {"sizes_of_spin_moments_μB": {"Pu": 3.5}, "net_spin_moment_μB_per_formula_unit": 4.0}, "list_of_orders": [{"order": "spins opposed in none of the Pu–Pu pairs at 3.91 Å, none at 6.45 Å and all at 7.65 Å", "energy_meV_per_magnetic_atom": -0.2}, {"order": "spins opposed in none of the Pu–Pu pairs at 3.91 Å, all at 6.45 Å and all at 7.65 Å", "energy_meV_per_magnetic_atom": -0.2}, {"order": "spins opposed in none of the Pu–Pu pairs at 3.91 Å, all at 6.45 Å and none at 7.65 Å", "energy_meV_per_magnetic_atom": -0.2}, {"order": "parallel spins", "energy_meV_per_magnetic_atom": 0}, {"order": "spins opposed in all of the Pu–Pu pairs at 3.91 Å, half at 6.45 Å and half at 7.65 Å", "energy_meV_per_magnetic_atom": 2.6}]}, "structure": {"cell": {"a": 12.285, "b": 3.911, "c": 8.393, "beta": 121.26}, "sites": [["Pb", "2a", 0, 0, 0], ["Pu", "2c", 0, 0, 0.5], ["H", "4i", 0.2506, 0, 0.8749], ["F", "4i", 0.0931, 0, 0.3437], ["F", "4i", 0.1493, 0, 0.8328], ["F", "4i", 0.3561, 0, 0.9102], ["F", "4i", 0.3863, 0, 0.3969]], "relaxed_in": "r²SCAN", "starting_structure": "a calculated one from the Alexandria database"}, "ground_state": {"method": "r²SCAN", "program": "dft", "energy_above_hull_meV_per_atom": 56}, "notes_on_the_results": {"notes": ["By their coarse meshes of k-points, the list's energies can be several meV off.", "The crystal's relaxation moved far from the starting structure.", "The magnetic order is undecided, since the lowest states are too close to rank with confidence. One of them has opposed spins and no net moment, and the values are for another.", "This is the lowest state found from ten collinear starts. The list's distances and energies, per Pu, are from rougher runs with fewer k-points, on the structure relaxed from parallel spins. With the full k-points, and relaxed only where that promised a gain, the best other state lies within 0.1 meV per Pu of it. The gap depends on the order: in r²SCAN and on the same k-points, another state, with opposed spins and no net moment, has a gap that is 0.08 eV wider. The list leaves out further states, from +1.1 up.", "A run with spin–orbit coupling can settle in several states, so it was started both afresh and from the saved density of a run without the coupling. The start from the density gives the values with the coupling, since it ended 46 meV per Pu atom below the fresh start, which had a gap of 1.04 eV. These starts can't rule out a still lower state. Each run that read the density was on the DFT code, and its time includes a repeat of the run that saved it."]}}